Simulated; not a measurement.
{"formula": "Ba2MgSnSe5", "space_group": "Cmc2_1", "property": "electric field gradients and quadrupole couplings", "method": {"name": "r²SCAN+rVV10", "program": "dft", "known_error": "In our tests on 74 crystals, 83 quadrupole couplings of various elements lay typically 10% from the measured ones, and within 25% four times in five, though small ones can be far off."}, "notes": ["The gradients are for atoms at rest. Vzz is the tensor's principal value of largest size. A coupling is the size of eQVzz/h, for the isotope's tabulated quadrupole moment Q (Stone, IAEA, INDC(NDS)-0833, 2021). A site's number counts its element's sites in the structure's order.", "Spin–orbit coupling is left out, which can move the gradients at and beside Sn. In our tests it moved some heavy elements' by next to nothing, and Bi's in Bi₂Se₃ by over half."], "caution": "Some of these results are doubtful; see the notes after them.", "values": {"sites": {"Ba1": {"Vzz_1e21_V_per_m2": 8.03, "asymmetry": 0.18, "isotope": "137Ba", "quadrupole_coupling_size_MHz": 45.8, "highest_NQR_line_MHz": 23.0}, "Ba2": {"Vzz_1e21_V_per_m2": -3.76, "asymmetry": 0.36, "isotope": "137Ba", "quadrupole_coupling_size_MHz": 21.4, "highest_NQR_line_MHz": 10.9}, "Mg": {"Vzz_1e21_V_per_m2": 1.11, "asymmetry": 0.24, "Vzz_axis": "at 63° to its shortest bond (to Se)", "isotope": "25Mg", "quadrupole_coupling_size_MHz": 5.36, "highest_NQR_line_MHz": 1.59}, "Sn": {"Vzz_1e21_V_per_m2": 5.5, "asymmetry": 0.88}, "Se1": {"Vzz_1e21_V_per_m2": -37.5, "asymmetry": 0.53}, "Se2": {"Vzz_1e21_V_per_m2": 6.29, "asymmetry": 0.29}, "Se3": {"Vzz_1e21_V_per_m2": 31.5, "asymmetry": 0.27}, "Se4": {"Vzz_1e21_V_per_m2": 6.37, "asymmetry": 0.98}, "Se5": {"Vzz_1e21_V_per_m2": 35.5, "asymmetry": 0.04}}}, "structure": {"cell": {"a": 4.16, "b": 19.558, "c": 12.934}, "sites": [["Ba", "4a", 0, 0.13, 0], ["Ba", "4a", 0, 0.1279, 0.3715], ["Mg", "4a", 0, 0.225, 0.721], ["Sn", "4a", 0, 0.4369, 0.1313], ["Se", "4a", 0, 0.0371, 0.7471], ["Se", "4a", 0, 0.2938, 0.3481], ["Se", "4a", 0, 0.3143, 0.07], ["Se", "4a", 0, 0.3538, 0.688], ["Se", "4a", 0, 0.498, 0.9611]], "relaxed_in": "r²SCAN+rVV10", "starting_structure": "a calculated one from the Alexandria database"}, "ground_state": {"method": "r²SCAN+rVV10", "program": "dft", "energy_above_hull_meV_per_atom": 49, "magnetic_order": "none"}, "notes_on_the_results": {"notes": ["Where the asymmetry is near 1, Vzz's sign and axis say little.", "The remaining notes are on the crystal's structure and ground state.", "In r²SCAN+rVV10, a gap as narrow as this crystal's is often half the real one, or less."]}, "run_times": {"this_property": ["r²SCAN+rVV10 single point with electric field gradients (18 atoms, 80 k-points): 22 s on 16 vCPUs (AMD EPYC)."]}}